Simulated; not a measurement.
{"formula": "Cs2GaP3O10", "space_group": "P2_1/c", "property": "Bader charges", "method": {"name": "r²SCAN, with Bader's analysis of the density", "program": "our DFT code", "known_error": "In our tests on over 100 crystals, our DFT code's and VASP's mean charges of an element differed by 0.01 e in the median, and by about 0.3 e at most, in perchlorates, where our DFT code's match a calculation with all the electrons."}, "notes": ["Sites are numbered by element in the order of the structure's list, and are given only where an element's atoms differ by 0.05 e or more.", "A Bader charge is not an oxidation state: in a salt it's usually smaller, and in an alloy it also counts how the atoms share the space.", "Our own script averages the atoms' charges, and gives any maximum of the density on a bond between two like atoms of a non-metal or metalloid to those atoms.", "The remaining notes are on the crystal's structure and ground state.", "The gap in r²SCAN is typically 20 to 30% too narrow, by our tests."], "values": {"mean_charges_e": {"Cs": 0.92, "Ga": 2.14, "P": 3.87, "O": -1.56}, "charges_of_unlike_sites_e": {"O1": -1.57, "O2": -1.56, "O3": -1.62, "O4": -1.53, "O5": -1.54, "O6": -1.53, "O7": -1.62, "O8": -1.53, "O9": -1.54, "O10": -1.53}, "mean_basin_volumes_Å3": {"Cs": 37.4, "Ga": 6.8, "P": 2.9, "O": 16.6}}, "structure": {"cell": {"a": 12.373, "b": 9.015, "c": 9.577, "beta": 95.33}, "sites": [["Cs", "4e", 0.0387, 0.1028, 0.237], ["Cs", "4e", 0.3538, 0.1184, 0.994], ["Ga", "4e", 0.3469, 0.649, 0.8555], ["P", "4e", 0.1888, 0.715, 0.5686], ["P", "4e", 0.2413, 0.0359, 0.5796], ["P", "4e", 0.4515, 0.5811, 0.1789], ["O", "4e", 0.073, 0.668, 0.5558], ["O", "4e", 0.1762, 0.1645, 0.6174], ["O", "4e", 0.1888, 0.6133, 0.1279], ["O", "4e", 0.2405, 0.7195, 0.4299], ["O", "4e", 0.2602, 0.6282, 0.6785], ["O", "4e", 0.2656, 0.0227, 0.4283], ["O", "4e", 0.356, 0.0444, 0.6735], ["O", "4e", 0.4319, 0.6818, 0.3012], ["O", "4e", 0.4429, 0.6574, 0.0378], ["O", "4e", 0.4454, 0.5047, 0.7816]], "relaxed_in": "r²SCAN", "starting_structure": "a measured one from the Crystallography Open Database"}, "ground_state": {"method": "r²SCAN", "program": "our DFT code", "energy_above_hull_meV_per_atom": 0, "magnetic_order": "none"}, "notes_on_the_results": {"notes": ["The basins leave out 4% of the cell, where the density is under 0.001 electrons per bohr³."]}, "run_times": {"this_property": ["Our DFT code, r²SCAN single point with Bader charges (64 atoms, 36 k-points): 64 s on 16 vCPUs (AMD EPYC)."]}}